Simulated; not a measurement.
{"formula": "C13H14N4OS", "space_group": "P2_1", "property": "relaxed structure and formation energy", "method": {"name": "r²SCAN+rVV10", "program": "dft", "known_error": "On molecular and organic crystals with hydrogen in our tests, none with a Hubbard U, it put 14 formation energies 0.1 eV per atom below their measured enthalpies, and made volumes 5% too small, on average. Its competing phases and elements may have used any of our builds. Put on one zero, their energies agreed within 0.13 meV per atom in nine of ten, but about one magnetic run in fifty ended in another state."}, "notes": ["The hull is built from a list of measured and predicted phases of these elements, in the same method. Most of those were relaxed by a learned potential and then loosely by DFT, which in a few left the potential's cell as it was.", "The formation energy leaves out zero-point energy, which matters with so much hydrogen.", "The cohesive energy is relative to free atoms, and not to free molecules.", "An organic compound can lie far above the hull and still keep, since its bonds change only over high barriers.", "The groups are judged by their atoms' distances, and leave out bonds to metals.", "A label such as C1 counts that element's sites, in the structure's order.", "The formation energy is relative to graphite, H₂ molecules, O₂ molecules, N₂ molecules and orthorhombic S₈.", "Our list of phases has no other structure of this formula, so none was compared.", "In a crystal of molecules, the gap in r²SCAN+rVV10 was typically 35 to 45% narrower than by G₀W₀ in our tests."], "values": {"formation_energy_eV_per_atom": -0.076, "energy_above_hull_meV_per_atom": 216, "cohesive_energy_eV_per_atom": 4.86, "band_gap_eV": 2.99, "gap_is_direct": false, "least_direct_gap_eV": 3.04, "density_g_per_cm3": 1.49, "volume_Å3_per_atom": 9.29, "magnetic_order": "none", "covalent_groups_of_non_metals_per_formula_unit": {"C13H14N4OS": 1}, "dimensions_of_bonding": 0, "is_polar": true, "nearest_neighbours_Å": {"C–H": 1.08, "C–O": 1.24, "C–N": 1.33, "C–C": 1.37, "C–S": 1.71}, "neighbours": {"C1, C3, C9 and C11": "2 H at 1.09 to 1.10 Å (109 to 110° apart), 1 N at 1.45 to 1.46 Å and 1 C at 1.52 to 1.53 Å (N–C–C 109 to 111°)", "C2": "1 O at 1.24 Å, 1 N at 1.36 Å and 1 C at 1.47 Å", "C4": "2 C at 1.37 and 1.47 Å (131° apart) and 1 S at 1.73 Å", "C5": "1 H at 1.08 Å, 1 C at 1.37 Å and 1 S at 1.71 Å (C–C–S 112°)", "C6 and C10": "1 H at 1.09 Å, 1 N at 1.33 Å and 1 C at 1.39 Å (N–C–C 123°)", "C7": "3 N (2 at 1.35 and 1 at 1.36 Å)", "C8, C12 and C13": "1 H at 1.08 Å and 2 C at 1.37 to 1.41 Å (C–C–C 113 to 116°)", "H1, H2, H3, H4, H5, H6, H7, H8, H9, H10, H11, H12, H13 and H14": "1 C at 1.08 to 1.10 Å", "O": "1 C at 1.24 Å", "N1 and N3": "3 C at 1.36 to 1.46 Å", "N2 and N4": "2 C at 1.33 to 1.35 Å (116 to 117° apart)", "S": "2 C at 1.71 and 1.73 Å (92° apart)"}, "lowest_mixture_of_other_formulas": [{"formula": "C", "share_of_atoms": 0.379}, {"formula": "(NH4)2S", "space_group": "Fm-3m", "share_of_atoms": 0.333, "formation_energy_eV_per_atom": -0.377, "structure_is_from": "OQMD"}, {"formula": "NH4CH2O2N", "space_group": "Ibam", "share_of_atoms": 0.167, "formation_energy_eV_per_atom": -0.731, "structure_is_from": "the Materials Project"}, {"formula": "NH3", "space_group": "P2_13", "share_of_atoms": 0.121, "formation_energy_eV_per_atom": -0.365, "structure_is_from": "the Materials Project"}], "energy_above_that_mixture_meV_per_atom": 216}, "structure": {"cell": {"a": 6.167, "b": 7.481, "c": 13.573, "beta": 101.7}, "sites": [["C", "2a", 0.012, 0, 0.4617], ["C", "2a", 0.0272, 0.9799, 0.2158], ["C", "2a", 0.0351, 0.8615, 0.3821], ["C", "2a", 0.1417, 0.0342, 0.1358], ["C", "2a", 0.2189, 0.1658, 0.9796], ["C", "2a", 0.3278, 0.892, 0.7523], ["C", "2a", 0.3378, 0.0207, 0.6014], ["C", "2a", 0.3444, 0.9842, 0.1175], ["C", "2a", 0.3447, 0.1463, 0.4339], ["C", "2a", 0.3477, 0.5287, 0.2771], ["C", "2a", 0.3676, 0.0111, 0.352], ["C", "2a", 0.3887, 0.06, 0.0285], ["C", "2a", 0.4526, 0.4387, 0.2106], ["H", "2a", 0.0648, 0.4429, 0.4801], ["H", "2a", 0.0887, 0.6119, 0.5744], ["H", "2a", 0.1265, 0.3153, 0.6572], ["H", "2a", 0.1336, 0.7479, 0.4169], ["H", "2a", 0.1743, 0.5674, 0.2556], ["H", "2a", 0.2119, 0.2447, 0.9121], ["H", "2a", 0.2346, 0.8184, 0.7989], ["H", "2a", 0.2469, 0.26, 0.3987], ["H", "2a", 0.3677, 0.4032, 0.1355], ["H", "2a", 0.4387, 0.0767, 0.2946], ["H", "2a", 0.4581, 0.8966, 0.1659], ["H", "2a", 0.4759, 0.9009, 0.3843], ["H", "2a", 0.4589, 0.5387, 0.9974], ["H", "2a", 0.5071, 0.193, 0.472], ["O", "2a", 0.1773, 0.4651, 0.803], ["N", "2a", 0.1499, 0.9381, 0.308], ["N", "2a", 0.2209, 0.9304, 0.6594], ["N", "2a", 0.2302, 0.0687, 0.5072], ["N", "2a", 0.4485, 0.5705, 0.3704], ["S", "2a", 0.0033, 0.1712, 0.0411]], "relaxed_in": "r²SCAN+rVV10", "before_relaxation": {"source": "a measured one from the Crystallography Open Database", "space_group": "P2_1", "cell": {"a": 6.219, "b": 7.672, "c": 13.711, "beta": 101.55}, "sites": [["C", "2a", 0.0128, 0, 0.4622], ["C", "2a", 0.0263, 0.9768, 0.217], ["C", "2a", 0.0335, 0.8655, 0.3829], ["C", "2a", 0.1414, 0.0326, 0.1376], ["C", "2a", 0.2158, 0.1653, 0.9837], ["C", "2a", 0.3314, 0.8912, 0.7487], ["C", "2a", 0.3376, 0.0201, 0.5999], ["C", "2a", 0.3404, 0.9854, 0.1181], ["C", "2a", 0.3431, 0.1436, 0.4336], ["C", "2a", 0.3519, 0.5306, 0.2797], ["C", "2a", 0.363, 0.0133, 0.3522], ["C", "2a", 0.3829, 0.0622, 0.0297], ["C", "2a", 0.4533, 0.4392, 0.2148], ["H", "2a", 0.055, 0.4457, 0.4858], ["H", "2a", 0.0828, 0.5969, 0.5682], ["H", "2a", 0.1144, 0.3249, 0.65], ["H", "2a", 0.1173, 0.7636, 0.4145], ["H", "2a", 0.2036, 0.5653, 0.2575], ["H", "2a", 0.2169, 0.228, 0.9241], ["H", "2a", 0.2562, 0.8275, 0.791], ["H", "2a", 0.2613, 0.2475, 0.4034], ["H", "2a", 0.3797, 0.4111, 0.1491], ["H", "2a", 0.4256, 0.0717, 0.2998], ["H", "2a", 0.4398, 0.9093, 0.1594], ["H", "2a", 0.4631, 0.9177, 0.3805], ["H", "2a", 0.4863, 0.5434, 0.9946], ["H", "2a", 0.4914, 0.1819, 0.4673], ["O", "2a", 0.1747, 0.455, 0.8036], ["N", "2a", 0.1459, 0.9416, 0.3085], ["N", "2a", 0.2236, 0.9299, 0.6566], ["N", "2a", 0.2295, 0.0671, 0.5068], ["N", "2a", 0.452, 0.5725, 0.3719], ["S", "2a", 0.0025, 0.1692, 0.0458]]}}, "measured": ["Measured at 120 K: a = 6.219 Å, b = 7.672 Å, c = 13.711 Å and β = 101.55° (Crystal Structure Report Archive 637, 2009; COD 1520413). The relaxed volume is 4.3% smaller. In the measured cell, the relaxed fractional coordinates put every atom but H within 0.08 Å of its measured place, and every H within 0.21 Å. A measured place of H is often rough, above all where it was found with X-rays, which hardly see H and put it too near the atom that it is bonded to."], "notes_on_the_results": {"notes": ["DFT reaches this structure both by itself and after a learned potential has taken the relaxation's first steps. No distortion of lower symmetry was looked for, except any that an order of spins or orbitals brings, so the crystal may be unstable against one.", "The strongest bonds, judged by their lengths, form separate C₁₃H₁₄ON₄S groups, and the shortest contact between those is H–O at 2.20 Å. Between atoms other than H it is C–O at 2.93 Å.", "No moments survive from a start with parallel spins.", "The band gap is indirect, from the zone-boundary point k = (0.5, 0, −0.5) to Γ. The least direct gap lies at a point near k = (0.01, 0.29, 0.1). Here k is in the reciprocal axes of the conventional cell."]}, "run_times": {"relaxation_and_ground_state": ["The learned potential PET-MAD, first guess at the structure, which DFT may not use (66 atoms): 62 s on 4 vCPUs (AMD EPYC).", "r²SCAN+rVV10 single point, 2 runs (66 atoms, 16 k-points, spin-polarised): 18 to 21 s each on 16 vCPUs (AMD EPYC).", "r²SCAN+rVV10 relaxation, 4 runs (66 atoms): from 15 s (16 k-points, 2 steps) to 51 s (16 k-points, 15 steps) on 16 vCPUs (AMD EPYC), summing to 1.9 min.", "r²SCAN+rVV10 single point with band energies, 2 runs (66 atoms, 16 k-points): 25 s (bands at 34 k-points) and 36 s (bands at 56 k-points) on 16 vCPUs (AMD EPYC).", "Together these used 61 vCPU-minutes."]}}